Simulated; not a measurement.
{"formula": "TbNiSb2", "space_group": "P4/nmm", "property": "orbital make-up of the electronic states", "method": {"name": "r²SCAN, with Löwdin's projections of the states", "program": "our DFT code", "known_error": "In our tests on 61 crystals, our DFT code and VASP agreed within 0.05 eV on a centre and 1 point on a share nine times in ten, but another choice of orbitals often changes a share by 10 to 60% of itself, and typically moves a centre by 0.1 eV, or by 0.3 for an early metal's d and 0.7 for a metal's p."}, "notes": ["Our DFT code projects the states on free atoms' orbitals, made orthogonal by Löwdin's method, and our own script averages over energy, so counts and shares are approximate.", "A shell's centre is the mean energy of the middle 80% of its filled states, over all its element's atoms, and its marks are the means around their 10% and 90% points. Its count includes its share of the bonds, so a formally empty shell has one too.", "Energies are from the Fermi level, and states are counted down to −12 eV, or −17 for Tb 5d, Sb 5s and Sb 5p. A shell may have gaps between its marks, so its centre is a mean and needn't be a level. Weight in a distant band can pull a mark far out, and the centre too.", "Densities of states are of both spins, and are converged to about 5%, except beside narrow peaks and in dips. Those at the Fermi level are averaged over about 0.1 eV, so beside a steep edge they take in its tail.", "The rest of the states lies in shells that aren't named, such as most elements' outer s, or in no orbital, as between the atoms. Most metals' empty p shells aren't projected on, so their neighbours' counts and shares take in part of that weight.", "The d shell of Tb is wide enough to take in part of the neighbours' states, so its weight in the filled states and at the Fermi level can be too high.", "These states are calculated without spin–orbit coupling, which would split Sb 5p.", "The remaining notes are on the crystal's structure and ground state.", "Tb is calculated as trivalent, with its 4f electrons held in the core, so their moment and levels are left out. Its PAW file is pslibrary's, regenerated with an added f projector that was set by agreement with VASP.", "The ground state's values with spin–orbit coupling are our DFT code's without it, plus the changes that VASP finds in r²SCAN, since our DFT code can't add it with our PAW files that hold 4f electrons in the core."], "structure": {"origin_choice": 2, "cell": {"a": 4.337, "c": 9.461}, "sites": [["Tb", "2c", 0.25, 0.25, 0.2389], ["Ni", "2a", 0.75, 0.25, 0], ["Sb", "2b", 0.75, 0.25, 0.5], ["Sb", "2c", 0.25, 0.25, 0.8629]], "relaxed_in": "r²SCAN", "starting_structure": "a calculated one from the Materials Project"}, "values": {"filled_shells": {"Tb 5d": {"electrons_per_atom": 2.3, "centre_eV": -2.84, "lower_mark_eV": null, "upper_mark_eV": -0.5}, "Ni 3d": {"electrons_per_atom": 9.0, "centre_eV": -1.82, "lower_mark_eV": -3.4, "upper_mark_eV": -0.6}, "Sb 5s": {"electrons_per_atom": 1.6, "centre_eV": -9.76, "lower_mark_eV": -11.4, "upper_mark_eV": -5.0}, "Sb 5p": {"electrons_per_atom": 3.5, "centre_eV": -3.36, "lower_mark_eV": -6.0, "upper_mark_eV": -1.0}}, "states_at_the_fermi_level_per_eV_per_atom": 0.55, "mean_states_per_eV_per_atom_in_ranges_from_the_fermi_level": {"−1.5 to 0 eV": 0.8, "−0.3 to 0 eV": 0.66, "0 to 0.3 eV": 0.41, "0 to 1.5 eV": 0.3}, "shares_at_the_fermi_level_percent": {"Ni 3d": 36, "Sb 5p": 34, "Tb 5d": 24, "Sb 5s": 3, "the rest": 4}, "states_at_the_fermi_level_per_eV_per_atom_of_its_element": {"Tb 5d": 0.52, "Ni 3d": 0.79, "Sb 5s": 0.031, "Sb 5p": 0.37}}, "ground_state": {"method": "r²SCAN", "program": "our DFT code", "energy_above_hull_meV_per_atom": 58, "magnetic_order_without_4f_moments": "none"}, "notes_on_the_results": {"notes": ["Part of Tb 5d lies far down, among the s bands, which pull its lower mark down to −8.4 eV, so that isn't given as a value.", "Within 1.5 eV of the Fermi level the density of states, per eV and atom and averaged over about 0.1 eV, is highest (1.88) at the lower end of that range. Within 1.5 eV of the Fermi level it is lowest (0.20) at +1.35 eV."]}, "run_times": {"this_property": ["Our DFT code, r²SCAN single point with density of states (8 atoms, 256 k-points, 1,575-point k-mesh for the density of states): 17 s on 16 vCPUs (AMD EPYC)."]}}